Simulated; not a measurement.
{"material": "amorphous Zr₀.₆Nb₀.₄O₂.₂ on GaN", "family": "amorphous insulators on GaN and silicon carbide", "design": {"channel": "GaN", "host": "Zr", "guest": "Nb", "share": 0.4, "nitrogen": 0}, "what": "band alignment of amorphous Zr₀.₆Nb₀.₄O₂.₂ on GaN(0001)", "method": "The line-up is the mean of 10 stacks in r²SCAN, and the insulator's edges are the median of 6 vibrating cells in dielectric-dependent PBE0. All were quenched with the learned potential PET-MAD. The channel's edges are HSE06's, with spin–orbit coupling. The code is our DFT code, but for the channel's lattice and spin–orbit shift and the permittivity, which are VASP's. The interfaces are abrupt, with no interlayer. A stack has a gap if r²SCAN gives it over 0.3 eV at its one k-point. The others are averaged in, and the barriers are unsound if they are the majority. The optical permittivity is from r²SCAN in VASP.", "check_against_measurements": {"summary": "Barriers for holes were compared with 18 photoemission values from three groups, mostly of simple oxides on GaN. A change of insulator within one group's values was 0.63 eV off, against 1.03 eV for predicting no change, but among the metal oxides alone it was hardly better than predicting no change. Barriers for electrons failed the same check (1.6 eV off, no better than no change), and oxynitrides, the interface's own dipole and the other properties are unchecked.", "properties": {"barrier for holes": {"bar": "missed, with an error in a change of 0.63 eV, where 0.5 was allowed and predicting no change gives 1.03", "least_change_taken_as_resolved": "0.65 eV"}}, "failed": {"barrier for electrons": "an error in a change of 1.63 eV, against a bar of 0.50 and 1.60 for predicting no change"}}, "known_limit": "Against 12 measured cases on GaN and SiC, ten of this method's conduction edges were within about 0.8 eV, as often high as low. MgO's was about 3 eV too low, and that of an oxide of Al and Ti 1.5 eV too high. So a change in the barrier for electrons between insulators was no better than predicting none.", "caveats": ["By our own rule, a cell is partly crystallised if its cations' strongest Bragg peak is over half a perfect crystal's. Glassy ones have 0.15 to 0.4 of it, and some lie between.", "The hybrid's gaps of these glasses can miss those of real films by about 2 eV either way. Silica's is 9.9 eV against a measured 8.9 (Afanas'ev and Stesmans, 2000), and MgO's barriers on GaN are 2.3 eV for holes and 0.1 for electrons, against a measured 1.2 and 2.8 (Supardan and colleagues, 2019)."], "against_photoemission": "This very pair wasn't compared. In the check's ZrO₂ on GaN, the insulator's conduction edge over the channel's valence edge is 0.32 eV below one group's measured value, and the barrier for holes is 0.75 eV above one group's measured value. This design may miss by another amount.", "percent_of_stacks_with_a_gap": 100.0, "channel_gap_ev": 3.154, "values": {"electron_barrier_ev": 1.014, "hole_barrier_ev": 1.088, "insulator_gap_ev": 5.256, "density_g_cm3": 4.49, "optical_permittivity": 4.114}, "standard_errors_of_sampling": {"electron_barrier_ev": 0.139, "hole_barrier_ev": 0.103, "insulator_gap_ev": 0.16, "density_g_cm3": 0.119, "optical_permittivity": 0.13}, "partly_crystallised_but_counted_with_the_rest": {"stacks": "0 of 10", "cells_of_the_glass": "0 of 6"}, "definitions": "The barrier for holes is the channel's valence edge less the insulator's, and that for electrons is the insulator's conduction edge less the channel's. By our own rule, the glass's valence edge passes over one filled level for every 20 anions, which in oxides usually puts it 0.2 to 0.7 eV under the highest, and with nitrogen can put it further. Its conduction edge passes over up to as many empty levels that are spread over fewer than ten atoms.", "run_times": ["r²SCAN and HSE06 on the channel's crystal in our DFT code (4 atoms): 11 s on 16 vCPUs (Intel Xeon).", "melt, quench and vibrations of the glass with PET-MAD, 6 runs (96 atoms): 1,374 to 2,342 s each on 4 vCPUs (AMD EPYC).", "r²SCAN relaxation of the glass in our DFT code, 6 runs (96 atoms): 196 to 757 s each on 16 vCPUs (Intel Xeon).", "levels of the glass in our DFT code, once with HSE06 and twice with dielectric-dependent PBE0, 6 runs (96 atoms): 239 to 352 s each on 16 vCPUs (AMD EPYC, Intel Xeon).", "melt and quench of the insulator on the channel with PET-MAD, 10 runs (289 atoms): 1,185 to 1,449 s each on 16 vCPUs (AMD EPYC).", "r²SCAN relaxation of the stack in our DFT code, 10 runs (379 atoms): 401 to 1,022 s each on 16 vCPUs (Intel Xeon)."]}